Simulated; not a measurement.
{"formula": "MnNi", "space_group": "Pm-3m", "property": "relaxed structure and ground state", "method": {"name": "B3LYP", "program": "dft", "in_general": "The crystal is relaxed with density functional theory in a plane-wave PAW code, using B3LYP, a hybrid functional that was fitted to molecules, with a fifth of exact exchange, with spin. DFT starts from a learned potential's guess (PET-MAD or PET-OMat) where that lies near the starting structure, and from the starting structure too where the guess goes far. A few collinear magnetic orders are tried wherever a moment survives, and the relaxation keeps the starting symmetry unless such an order lowers it. All this is at 0 K, for perfectly ordered crystals, without zero-point energy, spin–orbit coupling, a Hubbard U or long-range dispersion forces. Here r²SCAN relaxes each crystal first and searches its magnetic orders. B3LYP then relaxes it again on a coarser k-mesh, and its energy is corrected to the usual mesh by the change that r²SCAN shows between the two. In HSE06, where we tested it, that leaves an error of about 2 meV per atom in an insulator, and up to 20 in a metal. Where both functionals give a crystal no moments and a gap of over 0.15 eV, and r²SCAN shows that the coarser mesh displaces its structure, that is corrected in the same way.", "caveats": ["Elemental Ni's magnetic order and energy are in doubt, since its d orbitals have several states. In our tests in HSE06, a ferromagnet of lower symmetry lay 0.05 eV per atom below the cubic one that was compared.", "In a magnetic alloy or element, B3LYP has several states of the d orbitals, and one of lower symmetry may lie below this one. In our tests in HSE06 one did in four of eight such metals, by 0.04 to 0.21 eV per atom. Opposed spins can themselves lower the symmetry and reach such a state, so the difference between the two orders may be off by as much."]}, "notes": ["In a magnetic alloy or element, B3LYP has several states of the d orbitals, and one of lower symmetry may lie below this one. In our tests in HSE06 one did in four of eight such metals, by 0.04 to 0.21 eV per atom. Opposed spins can themselves lower the symmetry and reach such a state, so the difference between the two orders may be off by as much.", "B3LYP began from r²SCAN's result, and ran on a coarser k-mesh. Its energy is corrected to the usual mesh by the change that r²SCAN shows between the two, which in a metal leaves it uncertain by 5 to 20 meV per atom.", "Elemental Ni's magnetic order and energy are in doubt, since its d orbitals have several states. In our tests in HSE06, a ferromagnet of lower symmetry lay 0.05 eV per atom below the cubic one that was compared."], "structure": {"cell": {"a": 2.99}, "sites": [["Mn", "1a", 0, 0, 0], ["Ni", "1b", 0.5, 0.5, 0.5]], "relaxed_in": "B3LYP", "starting_structure": "a calculated one from the Open Quantum Materials Database", "before_relaxation": {"space_group": "P4/mmm", "cell": {"a": 2.703, "c": 3.289}, "sites": [["Mn", "1a", 0, 0, 0], ["Ni", "1d", 0.5, 0.5, 0.5]]}}, "values": {"volume_Å3_per_atom": 13.36, "density_g_per_cm3": 7.06, "formation_energy_eV_per_atom": -0.428, "band_gap_eV": 0.0, "magnetic_order": "ferromagnetic", "net_spin_moment_μB_per_formula_unit": 5.0, "largest_atomic_spin_moment_μB": 3.99}, "notes_on_the_results": {"notes": ["Relaxed MnNi: space group Pm-3m, 2 atoms in the primitive cell, 13.36 Å³ per atom, 7.06 g/cm³", "The crystal began in space group P4/mmm with 2 atoms in the primitive cell, and ended within 0.03 Å of this higher symmetry.", "Neighbours: Mn has 8 Ni at 2.59 Å and 6 Mn at 2.99 Å. Ni has 8 Mn at 2.59 Å and 6 Ni at 2.99 Å.", "DFT ends in this structure both from the starting structure and from a learned potential's guess. Those two relaxations were in r²SCAN, from whose result B3LYP went on.", "Formation energy: −0.428 eV per atom, from antiferromagnetic δ-Mn (space group Im-3m, not its usual form) and ferromagnetic fcc Ni (space group Fm-3m).", "Magnetism: ferromagnetic, with a net moment of 5.00 μB per formula unit (μ₀M = 2.181 T). The moments within atomic spheres, whose radii are about 0.4 of each atom's shortest bond and so grow with it, are Mn 3.99, Ni 1.06 μB. r²SCAN searched the magnetic orders from 11 collinear starts, and its best with opposed spins was then relaxed in B3LYP too. In B3LYP that lies 115 meV per Mn or Ni atom above parallel spins, give or take 20 on these k-meshes. In r²SCAN itself, the best order with opposed spins lies 138 meV per Mn or Ni atom above parallel spins.", "r²SCAN had relaxed the crystal to 12.46 Å³ per atom.", "The first relaxation, in r²SCAN, raised the symmetry, so B3LYP was also started from the starting structure. That start ended within 20 meV per atom of the first, which is too near to rank them on these k-meshes. The first one's result is given.", "Band gap (B3LYP): none, so it is a metal."]}, "run_times": {"this_calculation": ["The learned potential PET-OMat, first guess at the structure, which DFT may not use (2 atoms): 12 s on 4 vCPUs (AMD EPYC).", "r²SCAN single point, 32 runs (spin-polarised): from 3 s (2 atoms, 2,000 k-points) to 20 s (8 atoms, 864 k-points) on 4 vCPUs (AMD EPYC), summing to 4.8 min.", "r²SCAN single point (8 atoms, 500 k-points, spin-polarised, light settings): 16 s on 16 vCPUs (Intel Xeon).", "r²SCAN relaxation, 3 runs (2 atoms, spin-polarised): from 6 s (1,296 k-points, 4 steps) to 20 s (3,564 k-points, 10 steps) on 4 vCPUs (AMD EPYC), summing to 37 s.", "r²SCAN relaxation, 7 runs (spin-polarised): from 10 s (4 atoms, 800 k-points, 5 steps) to 71 s (8 atoms, 507 k-points, 11 steps) on 16 vCPUs (Intel Xeon), summing to 2.9 min.", "r²SCAN single point, 2 runs (2 atoms, spin-polarised, light settings): 6 s (1,960 k-points) and 8 s (2,178 k-points) on 4 vCPUs (AMD EPYC).", "B3LYP single point, 8 runs (spin-polarised): from 2.5 min (2 atoms, 1,944 k-points) to 18 min (4 atoms, 1,000 k-points) on 16 vCPUs, summing to 48 min.", "B3LYP relaxation, 6 runs (spin-polarised): from 5.0 min (2 atoms, 1,458 k-points, 3 steps) to 56 min (4 atoms, 1,000 k-points, 10 steps) on 16 vCPUs, summing to 1.9 h.", "Together these used 45 vCPU-hours."]}}